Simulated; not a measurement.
{"formula": "Ca3Ti2O7", "space_group": "Cmc2_1", "property": "Raman spectrum", "method": {"name": "harmonic modes at Γ, from force constants, Born charges and Raman tensors by perturbation theory in r²SCAN, with Placzek's formula for a powder's areas at 532 nm and 300 K, off resonance", "program": "The DFT code, with our own scripts for the modes, their symmetries and their areas", "known_error": "In our tests on 40 insulators, half of 110 measured Raman lines were met within 1.4%, and nine in ten within 7%; the line of largest area was the one that is measured strongest in 8 of 10 crystals (whose spectra we took from memory), and no efficiency was set against a measured one."}, "notes": ["Strongest means of largest area. Widths aren't calculated, and a narrow line may stand taller.", "Only a few kinds of bond are examined in naming a mode's motion, so it may also stretch others.", "Polar modes are given at their transverse frequencies, with only the Raman area that is scattered within about 15 cm⁻¹ of those. Their longitudinal and oblique waves scatter at other frequencies, and are left out of the lines, the total and the shares.", "The remaining notes are on the crystal's structure and ground state.", "The gap in r²SCAN is typically 20 to 30% too narrow, by our tests."], "caution": "Some of these results are doubtful; see the notes after them.", "structure": {"cell": {"a": 19.385, "b": 5.406, "c": 5.451}, "sites": [["Ca", "4a", 0, 0.2462, 0], ["Ca", "8b", 0.1876, 0.2415, 0.0761], ["Ti", "8b", 0.0996, 0.2499, 0.5438], ["O", "4a", 0, 0.3215, 0.5516], ["O", "8b", 0.0843, 0.0388, 0.2446], ["O", "8b", 0.1121, 0.4601, 0.824], ["O", "8b", 0.1976, 0.1861, 0.5164]], "relaxed_in": "r²SCAN", "starting_structure": "a calculated one from the Materials Project"}, "values": {"lines_allowed_by_symmetry": 69, "strongest_line_cm-1": 125, "strongest_line_percent_of_area": 21, "strongest_line_efficiency_1e-9_per_cm_per_sr": 440, "total_efficiency_1e-9_per_cm_per_sr": 2100, "lines": [{"frequency_cm-1": 108, "symmetry": "A2", "area_percent_of_strongest": 1, "kinetic_energy_and_motion": "Ti 68%, Ca 26%"}, {"frequency_cm-1": 110, "symmetry": "B1", "area_percent_of_strongest": 1, "kinetic_energy_and_motion": "Ti 56%, Ca 34%"}, {"frequency_cm-1": 125, "symmetry": "A1", "area_percent_of_strongest": 100, "kinetic_energy_and_motion": "Ca 43%, O 36%, Ti 20%"}, {"frequency_cm-1": 126, "symmetry": "B2", "area_percent_of_strongest": 51, "kinetic_energy_and_motion": "Ti 34%, O 34%, Ca 32%; stretches Ti–O"}, {"frequency_cm-1": 138, "symmetry": "A1", "area_percent_of_strongest": 1, "kinetic_energy_and_motion": "Ca 83%, O 16%"}, {"frequency_cm-1": 141, "symmetry": "A2", "area_percent_of_strongest": "<1", "kinetic_energy_and_motion": "Ca 62%, O 33%"}, {"frequency_cm-1": 160, "symmetry": "A1", "area_percent_of_strongest": 10, "kinetic_energy_and_motion": "O 75%, Ca 24%"}, {"frequency_cm-1": 162, "symmetry": "B2", "area_percent_of_strongest": 5, "kinetic_energy_and_motion": "Ca 76%, Ti 16%"}, {"frequency_cm-1": 167, "symmetry": "B1", "area_percent_of_strongest": 2, "kinetic_energy_and_motion": "O 60%, Ca 27%"}, {"frequency_cm-1": 170, "symmetry": "B2", "area_percent_of_strongest": 19, "kinetic_energy_and_motion": "O 62%, Ca 25%"}, {"frequency_cm-1": 173, "symmetry": "B2", "area_percent_of_strongest": 6, "kinetic_energy_and_motion": "Ca 63%, O 30%"}, {"frequency_cm-1": 173, "symmetry": "A1", "area_percent_of_strongest": 42, "kinetic_energy_and_motion": "O 39%, Ca 38%, Ti 23%"}, {"frequency_cm-1": 178, "symmetry": "A2", "area_percent_of_strongest": "<1", "kinetic_energy_and_motion": "Ti 51%, Ca 27%, O 21%"}, {"frequency_cm-1": 180, "symmetry": "A2", "area_percent_of_strongest": "<1", "kinetic_energy_and_motion": "Ca 80%"}, {"frequency_cm-1": 182, "symmetry": "B1", "area_percent_of_strongest": 2, "kinetic_energy_and_motion": "O 84%"}, {"frequency_cm-1": 205, "symmetry": "B1", "area_percent_of_strongest": 1, "kinetic_energy_and_motion": "Ca 58%, Ti 23%, O 18%"}, {"frequency_cm-1": 207, "symmetry": "A2", "area_percent_of_strongest": "<1", "kinetic_energy_and_motion": "O 60%, Ca 32%"}, {"frequency_cm-1": 213, "symmetry": "A1", "area_percent_of_strongest": 39, "kinetic_energy_and_motion": "Ca 51%, Ti 41%"}, {"frequency_cm-1": 214, "symmetry": "B1", "area_percent_of_strongest": 5, "kinetic_energy_and_motion": "Ca 69%, O 23%"}, {"frequency_cm-1": 216, "symmetry": "B2", "area_percent_of_strongest": 6, "kinetic_energy_and_motion": "Ca 71%, O 16%"}, {"frequency_cm-1": 226, "symmetry": "A2", "area_percent_of_strongest": "<1", "kinetic_energy_and_motion": "Ca 48%, O 33%, Ti 19%"}, {"frequency_cm-1": 228, "symmetry": "B2", "area_percent_of_strongest": 2, "kinetic_energy_and_motion": "Ca 80%"}, {"frequency_cm-1": 229, "symmetry": "A1", "area_percent_of_strongest": 11, "kinetic_energy_and_motion": "Ca 71%, O 23%"}, {"frequency_cm-1": 237, "symmetry": "A1", "area_percent_of_strongest": 3, "kinetic_energy_and_motion": "O 54%, Ti 33%"}, {"frequency_cm-1": 238, "symmetry": "A2", "area_percent_of_strongest": 2, "kinetic_energy_and_motion": "Ca 50%, O 45%"}, {"frequency_cm-1": 249, "symmetry": "A1", "area_percent_of_strongest": 11, "kinetic_energy_and_motion": "O 61%, Ca 38%"}, {"frequency_cm-1": 251, "symmetry": "B2", "area_percent_of_strongest": 6, "kinetic_energy_and_motion": "Ca 65%, O 33%"}, {"frequency_cm-1": 252, "symmetry": "B1", "area_percent_of_strongest": 2, "kinetic_energy_and_motion": "Ca 65%, O 25%"}, {"frequency_cm-1": 272, "symmetry": "A1", "area_percent_of_strongest": 15, "kinetic_energy_and_motion": "O 79%, Ca 16%"}, {"frequency_cm-1": 274, "symmetry": "B2", "area_percent_of_strongest": 1, "kinetic_energy_and_motion": "O 79%"}, {"frequency_cm-1": 274, "symmetry": "A2", "area_percent_of_strongest": 4, "kinetic_energy_and_motion": "Ca 44%, Ti 41%"}, {"frequency_cm-1": 275, "symmetry": "B1", "area_percent_of_strongest": 3, "kinetic_energy_and_motion": "O 53%, Ca 45%"}, {"frequency_cm-1": 295, "symmetry": "B1", "area_percent_of_strongest": 1, "kinetic_energy_and_motion": "O 73%, Ca 16%"}, {"frequency_cm-1": 297, "symmetry": "A1", "area_percent_of_strongest": 3, "kinetic_energy_and_motion": "O 49%, Ca 47%"}, {"frequency_cm-1": 298, "symmetry": "B1", "area_percent_of_strongest": 2, "kinetic_energy_and_motion": "O 77%"}, {"frequency_cm-1": 312, "symmetry": "B2", "area_percent_of_strongest": "<1", "kinetic_energy_and_motion": "O 86%"}, {"frequency_cm-1": 312, "symmetry": "A1", "area_percent_of_strongest": 1, "kinetic_energy_and_motion": "O 83%"}, {"frequency_cm-1": 322, "symmetry": "A2", "area_percent_of_strongest": "<1", "kinetic_energy_and_motion": "O 85%"}, {"frequency_cm-1": 332, "symmetry": "A1", "area_percent_of_strongest": 1, "kinetic_energy_and_motion": "O 73%, Ca 17%"}, {"frequency_cm-1": 335, "symmetry": "A2", "area_percent_of_strongest": "<1", "kinetic_energy_and_motion": "O 92%"}, {"frequency_cm-1": 342, "symmetry": "B2", "area_percent_of_strongest": "<1", "kinetic_energy_and_motion": "O 91%"}, {"frequency_cm-1": 349, "symmetry": "B1", "area_percent_of_strongest": 2, "kinetic_energy_and_motion": "O 49%, Ti 36%; stretches Ti–O"}, {"frequency_cm-1": 367, "symmetry": "B2", "area_percent_of_strongest": 3, "kinetic_energy_and_motion": "O 82%"}, {"frequency_cm-1": 376, "symmetry": "B2", "area_percent_of_strongest": "<1", "kinetic_energy_and_motion": "Ti 71%, O 22%"}, {"frequency_cm-1": 396, "symmetry": "A2", "area_percent_of_strongest": 1, "kinetic_energy_and_motion": "O 85%"}, {"frequency_cm-1": 409, "symmetry": "B1", "area_percent_of_strongest": "<1", "kinetic_energy_and_motion": "O 63%, Ti 35%"}, {"frequency_cm-1": 438, "symmetry": "A1", "area_percent_of_strongest": 7, "kinetic_energy_and_motion": "O 71%, Ti 26%"}, {"frequency_cm-1": 443, "symmetry": "A2", "area_percent_of_strongest": "<1", "kinetic_energy_and_motion": "Ti 55%, O 41%; stretches Ti–O"}, {"frequency_cm-1": 448, "symmetry": "A2", "area_percent_of_strongest": "<1", "kinetic_energy_and_motion": "O 96%; stretches Ti–O"}, {"frequency_cm-1": 450, "symmetry": "B2", "area_percent_of_strongest": 2, "kinetic_energy_and_motion": "O 95%"}, {"frequency_cm-1": 450, "symmetry": "B1", "area_percent_of_strongest": 1, "kinetic_energy_and_motion": "O 59%, Ti 34%"}, {"frequency_cm-1": 477, "symmetry": "A1", "area_percent_of_strongest": 1, "kinetic_energy_and_motion": "O 67%, Ti 29%"}, {"frequency_cm-1": 478, "symmetry": "B2", "area_percent_of_strongest": "<1", "kinetic_energy_and_motion": "O 59%, Ti 35%"}, {"frequency_cm-1": 480, "symmetry": "A2", "area_percent_of_strongest": 2, "kinetic_energy_and_motion": "O 90%"}, {"frequency_cm-1": 486, "symmetry": "B2", "area_percent_of_strongest": 5, "kinetic_energy_and_motion": "O 82%, Ti 15%"}, {"frequency_cm-1": 506, "symmetry": "B1", "area_percent_of_strongest": "<1", "kinetic_energy_and_motion": "O 97%; stretches Ti–O"}, {"frequency_cm-1": 507, "symmetry": "A1", "area_percent_of_strongest": 9, "kinetic_energy_and_motion": "O 85%"}, {"frequency_cm-1": 515, "symmetry": "B1", "area_percent_of_strongest": 5, "kinetic_energy_and_motion": "O 96%; stretches Ti–O"}, {"frequency_cm-1": 517, "symmetry": "A2", "area_percent_of_strongest": 2, "kinetic_energy_and_motion": "O 88%; stretches Ti–O"}, {"frequency_cm-1": 518, "symmetry": "B2", "area_percent_of_strongest": 1, "kinetic_energy_and_motion": "O 74%, Ti 23%; stretches Ti–O"}, {"frequency_cm-1": 526, "symmetry": "A1", "area_percent_of_strongest": 25, "kinetic_energy_and_motion": "O 95%; stretches Ti–O"}, {"frequency_cm-1": 529, "symmetry": "A2", "area_percent_of_strongest": "<1", "kinetic_energy_and_motion": "O 99%; stretches Ti–O"}, {"frequency_cm-1": 545, "symmetry": "B1", "area_percent_of_strongest": 1, "kinetic_energy_and_motion": "O 85%; stretches Ti–O"}, {"frequency_cm-1": 547, "symmetry": "B2", "area_percent_of_strongest": 4, "kinetic_energy_and_motion": "O 98%; stretches Ti–O"}, {"frequency_cm-1": 552, "symmetry": "A1", "area_percent_of_strongest": 2, "kinetic_energy_and_motion": "O 80%, Ti 18%; stretches Ti–O"}, {"frequency_cm-1": 664, "symmetry": "A1", "area_percent_of_strongest": 36, "kinetic_energy_and_motion": "O 72%, Ti 26%; stretches Ti–O"}, {"frequency_cm-1": 719, "symmetry": "B1", "area_percent_of_strongest": "<1", "kinetic_energy_and_motion": "O 94%; stretches Ti–O"}, {"frequency_cm-1": 791, "symmetry": "B2", "area_percent_of_strongest": "<1", "kinetic_energy_and_motion": "O 99%; stretches Ti–O"}, {"frequency_cm-1": 805, "symmetry": "A2", "area_percent_of_strongest": "<1", "kinetic_energy_and_motion": "O 99%; stretches Ti–O"}], "optical_modes_by_where_symmetry_allows_them": {"Raman": "17A2", "Raman and infrared": "18A1 + 16B1 + 18B2"}, "mean_electronic_permittivity": 4.88}, "ground_state": {"method": "r²SCAN", "program": "dft", "energy_above_hull_meV_per_atom": 11, "magnetic_order": "none"}, "notes_on_the_results": {"notes": ["A spectrum might not resolve the strongest and the line at 126.1 cm⁻¹. As one line, they would have an efficiency of 665 × 10⁻⁹ per cm and steradian, but only vibrations that symmetry makes equal count as one line here.", "In the vibration at 125 cm⁻¹, with the largest move of an atom taken as 0.1 Å, the first-order changes of length include −0.08 to +0.10 Å for Ti–O (1.92 to 2.01 Å long, and changing most at 1.99) and −0.08 to +0.14 Å for Ca–O (2.28 to 2.64 Å long, and changing most at 2.64).", "With a least direct gap of only 2.95 eV in r²SCAN, the Raman strengths are rough, and in our test a gap of 1.2 eV gave ZnO the wrong strongest line. They grow fast as a gap narrows, so any error in the gap shows in them, and a laser of 2.33 eV that is near the real gap, or above it, gives other strengths, by resonance.", "A separate calculation of its harmonic spectrum, by frozen waves, found no imaginary mode at its own wavevectors."]}, "run_times": {"this_property": ["r²SCAN DFPT Γ-point phonons, permittivity and Born charges with their ground state (24 atoms, 75 k-points, further k-points of its own for the field's response): 2.0 min on 16 vCPUs (AMD EPYC).", "r²SCAN DFPT Raman tensors and χ⁽²⁾ with their ground state (24 atoms, 36 k-points, further k-points of its own for the field's response): 3.4 min on 16 vCPUs (AMD EPYC).", "Together these used 85 vCPU-minutes."]}}